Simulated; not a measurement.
{"material": "amorphous Al₀.₈Ca₀.₂O₁.₄ on 4H-SiC", "family": "amorphous insulators on GaN and silicon carbide", "design": {"channel": "4H-SiC", "host": "Al", "guest": "Ca", "share": 0.2, "nitrogen": 0}, "what": "one cell of amorphous Al₀.₈Ca₀.₂O₁.₄", "formula": "Al40Ca10O70", "method": "Quenched from the melt with the learned potential PET-MAD, which also gave the vibrations, and relaxed with its cell in r²SCAN (our DFT code). The gap with vibrations is from one snapshot, so its difference from the gap at rest is noisy. A gap is at Γ. It passes over one filled level for every 20 anions, and up to as many empty ones that are spread over fewer than ten atoms. Our DFT code is version 0.2.0, and VASP is version 6.6.1, in our patched build r10. PET-MAD gives forces in two ways, as the gradient of its energy and by a quicker direct prediction, which needn't agree with it. This cell was quenched with the gradient, and the glasses in the method's own check against measurements with the direct forces. The optical permittivity is from r²SCAN in VASP.", "check_against_measurements": {"summary": "Barriers for holes were compared with 18 photoemission values from three groups, mostly of simple oxides on GaN. A change of insulator within one group's values was 0.63 eV off, against 1.03 eV for predicting no change, but among the metal oxides alone it was hardly better than predicting no change. Barriers for electrons failed the same check (1.6 eV off, no better than no change), and oxynitrides, the interface's own dipole and the other properties are unchecked.", "properties": {"barrier for holes": {"bar": "missed, with an error in a change of 0.63 eV, where 0.5 was allowed and predicting no change gives 1.03", "least_change_taken_as_resolved": "0.65 eV"}}, "failed": {"barrier for electrons": "an error in a change of 1.63 eV, against a bar of 0.50 and 1.60 for predicting no change"}}, "known_limit": "Against 12 measured cases on GaN and SiC, ten of this method's conduction edges were within about 0.8 eV, as often high as low. MgO's was about 3 eV too low, and that of an oxide of Al and Ti 1.5 eV too high. So a change in the barrier for electrons between insulators was no better than predicting none.", "caveats": ["By our own rule, a cell is partly crystallised if its cations' strongest Bragg peak is over half a perfect crystal's. Glassy ones have 0.15 to 0.4 of it, and some lie between.", "The hybrid's gaps of these glasses can miss those of real films by about 2 eV either way. Silica's is 9.9 eV against a measured 8.9 (Afanas'ev and Stesmans, 2000), and MgO's barriers on GaN are 2.3 eV for holes and 0.1 for electrons, against a measured 1.2 and 2.8 (Supardan and colleagues, 2019)."], "quench_ps": 14.1, "partly_crystallised": false, "density_g_cm3": 3.045, "optical_permittivity_zz": 2.8, "gap_ev": {"r2scan": 4.369, "hse06": 5.413, "dielectric_dependent_pbe0": 7.21, "dielectric_dependent_pbe0_with_vibrations": 6.988}, "cations": {"Al": {"anions_around": 4.45, "median_bond_angstrom": 1.794}, "Ca": {"anions_around": 6.6, "median_bond_angstrom": 2.437}}, "largest_force_left_ev_angstrom": 0.034, "structure_from_learned_potential": {"lattice_angstrom": [[11.344, 0.0, 0.0], [0.0, 11.344, 0.0], [0.0, 0.0, 11.344]], "sites_fractional": [["Al", 0.7721, 0.8936, 0.2764], ["O", 0.1598, 0.308, 0.0192], ["Al", 0.577, 0.5648, 0.1944], ["O", 0.4994, 0.8783, 0.0126], ["O", 0.4032, 0.5247, 0.5426], ["O", 0.3618, 0.9653, 0.6119], ["O", 0.9669, 0.8516, 0.0045], ["Al", 0.7585, 0.0852, 0.4814], ["O", 0.1257, 0.3055, 0.5292], ["Al", 0.6886, 0.7096, 0.472], ["O", 0.1914, 0.8429, 0.8845], ["Ca", 0.4497, 0.3578, 0.3792], ["O", 0.3186, 0.1964, 0.3972], ["O", 0.4422, 0.9654, 0.2548], ["Al", 0.133, 0.0284, 0.2686], ["O", 0.6329, 0.2237, 0.7696], ["O", 0.3666, 0.3627, 0.142], ["O", 0.9935, 0.6508, 0.5968], ["O", 0.8597, 0.089, 0.0069], ["O", 0.2572, 0.1505, 0.8047], ["O", 0.0593, 0.0217, 0.903], ["O", 0.2553, 0.1274, 0.1874], ["O", 0.8276, 0.3209, 0.8676], ["O", 0.0001, 0.0548, 0.1848], ["O", 0.5898, 0.1777, 0.0572], ["Al", 0.8386, 0.7655, 0.0272], ["Al", 0.0618, 0.4411, 0.5621], ["O", 0.1747, 0.5248, 0.6248], ["Al", 0.1755, 0.2502, 0.3971], ["Al", 0.1141, 0.1024, 0.7851], ["Al", 0.212, 0.9306, 0.565], ["Ca", 0.794, 0.4156, 0.4702], ["Al", 0.8992, 0.1625, 0.2878], ["O", 0.0676, 0.1426, 0.3654], ["Ca", 0.2928, 0.9297, 0.0359], ["O", 0.1812, 0.8946, 0.1966], ["Al", 0.4176, 0.6397, 0.4277], ["Al", 0.2392, 0.6978, 0.9083], ["O", 0.8185, 0.0314, 0.6151], ["O", 0.2059, 0.7842, 0.6008], ["O", 0.33, 0.7223, 0.031], ["Al", 0.3858, 0.1111, 0.2813], ["Al", 0.5679, 0.2115, 0.6219], ["O", 0.5174, 0.1894, 0.2978], ["Al", 0.4937, 0.3829, 0.0458], ["O", 0.1963, 0.9457, 0.4094], ["O", 0.9692, 0.5417, 0.19], ["O", 0.0552, 0.7375, 0.353], ["Al", 0.6136, 0.8953, 0.8943], ["O", 0.6154, 0.4251, 0.9384], ["Al", 0.1879, 0.8063, 0.3276], ["O", 0.0497, 0.6918, 0.8142], ["O", 0.8296, 0.014, 0.3569], ["O", 0.6276, 0.8888, 0.7387], ["Al", 0.1315, 0.672, 0.6704], ["Al", 0.9486, 0.3471, 0.7778], ["Al", 0.5441, 0.8831, 0.1667], ["Al", 0.7738, 0.8927, 0.6771], ["Al", 0.98, 0.0062, 0.0401], ["Al", 0.0171, 0.591, 0.9296], ["O", 0.8344, 0.2159, 0.444], ["O", 0.8313, 0.6468, 0.3947], ["Al", 0.8544, 0.6365, 0.2402], ["Al", 0.3181, 0.5132, 0.6895], ["Al", 0.9782, 0.6516, 0.4467], ["O", 0.0256, 0.4489, 0.8637], ["O", 0.7608, 0.1775, 0.1978], ["O", 0.2635, 0.4018, 0.8011], ["O", 0.3013, 0.7011, 0.3435], ["O", 0.6814, 0.9572, 0.1635], ["O", 0.8775, 0.6207, 0.9756], ["O", 0.4453, 0.2754, 0.924], ["O", 0.4202, 0.2117, 0.6739], ["O", 0.9251, 0.3165, 0.248], ["O", 0.6815, 0.4988, 0.7387], ["O", 0.4749, 0.5472, 0.3128], ["O", 0.927, 0.4109, 0.6391], ["O", 0.5035, 0.7431, 0.5076], ["Ca", 0.8304, 0.1032, 0.8173], ["Al", 0.3513, 0.2772, 0.8036], ["O", 0.6671, 0.0392, 0.9211], ["Ca", 0.3073, 0.5766, 0.1746], ["Al", 0.1678, 0.4202, 0.9216], ["Al", 0.6192, 0.2346, 0.1983], ["O", 0.4547, 0.0357, 0.844], ["O", 0.5213, 0.6855, 0.8666], ["Ca", 0.4388, 0.7859, 0.6957], ["Ca", 0.9943, 0.1463, 0.5559], ["O", 0.4668, 0.4767, 0.7399], ["O", 0.0081, 0.491, 0.4226], ["O", 0.5986, 0.3844, 0.1727], ["O", 0.6529, 0.5612, 0.5072], ["O", 0.7646, 0.7664, 0.5929], ["O", 0.1675, 0.3584, 0.2749], ["O", 0.2882, 0.6471, 0.7693], ["O", 0.4827, 0.5473, 0.0601], ["O", 0.1659, 0.5699, 0.9822], ["Al", 0.691, 0.3608, 0.8189], ["Al", 0.5641, 0.5419, 0.8446], ["O", 0.1238, 0.0232, 0.652], ["O", 0.7127, 0.7961, 0.9547], ["Ca", 0.8453, 0.6505, 0.7286], ["O", 0.7302, 0.561, 0.1933], ["Al", 0.7214, 0.079, 0.07], ["O", 0.0056, 0.2071, 0.7541], ["Al", 0.4852, 0.7113, 0.0186], ["Al", 0.3686, 0.0696, 0.7232], ["Al", 0.2362, 0.2822, 0.1465], ["Al", 0.5479, 0.1465, 0.9053], ["O", 0.6681, 0.8314, 0.3714], ["O", 0.609, 0.0968, 0.5261], ["O", 0.5892, 0.3441, 0.5468], ["O", 0.5459, 0.7263, 0.1675], ["O", 0.8965, 0.8743, 0.7746], ["Al", 0.0321, 0.8593, 0.8586], ["Ca", 0.5077, 0.9337, 0.4522], ["O", 0.8397, 0.7816, 0.1864], ["Al", 0.023, 0.4278, 0.2778], ["Al", 0.5582, 0.487, 0.6037], ["Ca", 0.8168, 0.4115, 0.0924]]}, "structure_after_r2scan": {"lattice_angstrom": [[11.728, 0.208, 0.297], [0.208, 11.243, -0.011], [0.297, -0.011, 10.763]], "sites_fractional": [["Al", 0.7591, 0.895, 0.2824], ["O", 0.208, 0.2982, 0.9876], ["Al", 0.5677, 0.588, 0.1869], ["O", 0.487, 0.8904, 0.9939], ["O", 0.398, 0.5232, 0.5281], ["O", 0.354, 0.9745, 0.6043], ["O", 0.003, 0.8029, 0.0177], ["Al", 0.7649, 0.0864, 0.4949], ["O", 0.1171, 0.3225, 0.5372], ["Al", 0.7196, 0.7078, 0.4776], ["O", 0.2082, 0.8509, 0.8674], ["Ca", 0.4499, 0.3603, 0.3602], ["O", 0.3089, 0.2199, 0.3851], ["O", 0.4174, 0.9609, 0.2486], ["Al", 0.1262, 0.048, 0.2716], ["O", 0.6362, 0.2391, 0.7603], ["O", 0.3649, 0.3672, 0.1516], ["O", 0.0071, 0.6263, 0.6052], ["O", 0.8577, 0.9718, 0.0406], ["O", 0.2736, 0.1195, 0.8303], ["O", 0.0573, 0.0088, 0.9242], ["O", 0.2528, 0.1258, 0.1797], ["O", 0.8294, 0.3051, 0.8853], ["O", 0.9961, 0.0819, 0.1875], ["O", 0.5781, 0.1348, 0.0575], ["Al", 0.8376, 0.8026, 0.0116], ["Al", 0.0563, 0.4648, 0.5675], ["O", 0.1876, 0.5222, 0.6167], ["Al", 0.168, 0.2698, 0.3976], ["Al", 0.1287, 0.0935, 0.8055], ["Al", 0.211, 0.9378, 0.5622], ["Ca", 0.7937, 0.4188, 0.4727], ["Al", 0.8821, 0.1683, 0.2795], ["O", 0.0743, 0.1559, 0.3794], ["Ca", 0.2904, 0.9412, 0.0291], ["O", 0.1377, 0.9091, 0.1792], ["Al", 0.3898, 0.652, 0.418], ["Al", 0.2294, 0.6974, 0.9077], ["O", 0.8422, 0.0304, 0.6208], ["O", 0.197, 0.7903, 0.5998], ["O", 0.3251, 0.7284, 0.0256], ["Al", 0.3747, 0.1103, 0.2827], ["Al", 0.5638, 0.2264, 0.6191], ["O", 0.5104, 0.1636, 0.3111], ["Al", 0.4942, 0.3815, 0.0494], ["O", 0.1922, 0.9517, 0.3981], ["O", 0.9671, 0.5515, 0.1568], ["O", 0.0312, 0.7614, 0.3654], ["Al", 0.6174, 0.9073, 0.8635], ["O", 0.6169, 0.4157, 0.9415], ["Al", 0.1626, 0.8123, 0.3232], ["O", 0.0773, 0.684, 0.8299], ["O", 0.819, 0.018, 0.3515], ["O", 0.6703, 0.8645, 0.713], ["Al", 0.1416, 0.666, 0.67], ["Al", 0.9564, 0.3479, 0.807], ["Al", 0.5281, 0.8954, 0.1514], ["Al", 0.814, 0.8824, 0.6688], ["Al", 0.0063, 0.9571, 0.0834], ["Al", 0.0088, 0.6081, 0.9896], ["O", 0.8325, 0.2184, 0.4467], ["O", 0.8281, 0.6284, 0.3788], ["Al", 0.836, 0.6324, 0.2135], ["Al", 0.3246, 0.505, 0.6836], ["Al", 0.9546, 0.6695, 0.4597], ["O", 0.0199, 0.4532, 0.9005], ["O", 0.7597, 0.1719, 0.1692], ["O", 0.2696, 0.4012, 0.7967], ["O", 0.271, 0.6992, 0.3295], ["O", 0.6554, 0.96, 0.1876], ["O", 0.8647, 0.6457, 0.9645], ["O", 0.4517, 0.2682, 0.9335], ["O", 0.4191, 0.2209, 0.6838], ["O", 0.9046, 0.3295, 0.2456], ["O", 0.7049, 0.5019, 0.7507], ["O", 0.4652, 0.5587, 0.3046], ["O", 0.9305, 0.4109, 0.6615], ["O", 0.4518, 0.7608, 0.4996], ["Ca", 0.8775, 0.0746, 0.8409], ["Al", 0.3317, 0.2668, 0.8455], ["O", 0.6954, 0.0489, 0.8959], ["Ca", 0.3034, 0.5746, 0.1655], ["Al", 0.1668, 0.4321, 0.919], ["Al", 0.6091, 0.2014, 0.1969], ["O", 0.4999, 0.0294, 0.8094], ["O", 0.529, 0.6917, 0.8527], ["Ca", 0.4056, 0.7851, 0.6964], ["Ca", 0.9963, 0.1698, 0.5708], ["O", 0.4778, 0.4875, 0.7325], ["O", 0.9997, 0.4979, 0.4155], ["O", 0.5879, 0.3547, 0.1774], ["O", 0.649, 0.5835, 0.5231], ["O", 0.8341, 0.7567, 0.5667], ["O", 0.1477, 0.361, 0.254], ["O", 0.2919, 0.6403, 0.7668], ["O", 0.4836, 0.5502, 0.0522], ["O", 0.1691, 0.5698, 0.0027], ["Al", 0.7068, 0.3596, 0.818], ["Al", 0.5727, 0.5424, 0.8409], ["O", 0.121, 0.0298, 0.6585], ["O", 0.7007, 0.826, 0.9654], ["Ca", 0.8563, 0.6295, 0.7543], ["O", 0.7137, 0.556, 0.1834], ["Al", 0.7197, 0.0437, 0.0621], ["O", 0.0286, 0.211, 0.7883], ["Al", 0.4757, 0.7232, 0.0044], ["Al", 0.3869, 0.0729, 0.7181], ["Al", 0.2436, 0.2832, 0.1411], ["Al", 0.5662, 0.1502, 0.8908], ["O", 0.673, 0.8311, 0.3982], ["O", 0.6184, 0.1, 0.5371], ["O", 0.5865, 0.3534, 0.5258], ["O", 0.5352, 0.7396, 0.1575], ["O", 0.9158, 0.8638, 0.7878], ["Al", 0.0524, 0.8474, 0.8604], ["Ca", 0.5133, 0.941, 0.4524], ["O", 0.8263, 0.7846, 0.1835], ["Al", 0.008, 0.4347, 0.2641], ["Al", 0.542, 0.4966, 0.5801], ["Ca", 0.7794, 0.3817, 0.0926]]}, "run_times": ["r²SCAN and HSE06 on the channel's crystal in our DFT code (8 atoms): 8 s on 16 vCPUs (Intel Xeon).", "melt and quench of the insulator on the channel with PET-MAD, 10 runs (288 atoms): 1,172 to 2,865 s each on 16 vCPUs (AMD EPYC).", "r²SCAN relaxation of the stack in our DFT code, 10 runs (384 atoms): 182 to 597 s each on 16 vCPUs (Intel Xeon).", "melt, quench and vibrations of the glass with PET-MAD, on its energy's gradient, 6 runs (120 atoms): 3,834 to 4,713 s each on 4 vCPUs (AMD EPYC, Intel Xeon).", "r²SCAN relaxation of the glass in our DFT code, 6 runs (120 atoms): 92 to 249 s each on 16 vCPUs (AMD EPYC, Intel Xeon).", "levels of the glass in our DFT code, once with HSE06 and twice with dielectric-dependent PBE0, 6 runs (120 atoms): 157 to 395 s each on 16 vCPUs (AMD EPYC, Intel Xeon)."]}